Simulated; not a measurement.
{"formula": "Ga7Al5", "space_group": "C2/m", "property": "relaxed structure and formation energy", "method": {"name": "r²SCAN", "program": "dft", "known_error": "On alloys and other crystals with few anions or none in our tests, it missed measured formation enthalpies by 0.05 eV per atom and volumes by 1.5% on average. Its competing phases and elements may have used any of our builds. Put on one zero, their energies agreed within 0.13 meV per atom in nine of ten, but about one magnetic run in fifty ended in another state."}, "notes": ["A learned potential took the relaxation's first steps, and DFT finished it. No distortion of lower symmetry was looked for, except any that an order of spins or orbitals brings, so the crystal may be unstable against one.", "The hull is built from a list of measured and predicted phases of these elements, in the same method. Most of those were relaxed by a learned potential and then loosely by DFT, which in a few left the potential's cell as it was.", "The states at the Fermi level are averaged over about 0.1 eV.", "A label such as Ga1 counts that element's sites, in the structure's order.", "The formation energy is relative to α-Ga and fcc Al.", "Our list of phases has no other structure of this formula, so none was compared."], "values": {"formation_energy_eV_per_atom": 0.113, "energy_above_hull_meV_per_atom": 113, "cohesive_energy_eV_per_atom": 3.04, "band_gap_eV": 0.0, "states_at_fermi_level_per_eV_per_atom": 0.37, "unenhanced_sommerfeld_coefficient_mJ_per_K2_per_mol_of_atoms": 0.87, "density_g_per_cm3": 5.12, "volume_Å3_per_atom": 16.85, "magnetic_order": "none", "dimensions_of_bonding": 3, "is_polar": false, "nearest_neighbours_Å": {"Ga–Al": 2.79, "Ga–Ga": 2.82}, "neighbours": {"Ga1": "6 Al (4 at 2.83 and 2 at 2.89 Å) and 6 Ga (4 at 2.89 and 2 at 2.92 Å) [cuboctahedron]", "Ga2": "5 Ga (1 at 2.82, 2 at 2.85 and 2 at 2.92 Å) and 7 Al at 2.83 to 2.97 Å [anticuboctahedron]", "Ga3": "5 Al (2 at 2.81, 2 at 2.86 and 1 at 2.89 Å) and 7 Ga at 2.82 to 2.95 Å [cuboctahedron]", "Ga4": "4 Al (2 at 2.79, 1 at 2.84 and 1 at 2.96 Å) and 8 Ga at 2.85 to 2.95 Å [anticuboctahedron]", "Al1": "10 Ga (4 at 2.81, 2 at 2.84 and 4 at 2.97 Å) and 2 Al at 2.92 Å [cuboctahedron]", "Al2": "8 Ga at 2.79 to 2.89 Å and 4 Al (2 at 2.86 and 2 at 2.92 Å) [anticuboctahedron]", "Al3": "6 Ga (3 at 2.83, 2 at 2.86 and 1 at 2.96 Å) and 6 Al (4 at 2.86 and 2 at 2.92 Å) [cuboctahedron]"}, "lowest_mixture_of_other_formulas": [{"formula": "Ga", "share_of_atoms": 0.583}, {"formula": "Al", "share_of_atoms": 0.417}], "energy_above_that_mixture_meV_per_atom": 113}, "structure": {"cell": {"a": 14.628, "b": 2.92, "c": 10.545, "beta": 116.11}, "sites": [["Ga", "2a", 0, 0, 0], ["Ga", "4i", 0.1405, 0, 0.7575], ["Ga", "4i", 0.167, 0, 0.5084], ["Ga", "4i", 0.4704, 0, 0.7487], ["Al", "2d", 0, 0.5, 0.5], ["Al", "4i", 0.1924, 0, 0.2513], ["Al", "4i", 0.3325, 0, 0.9955]], "relaxed_in": "r²SCAN", "before_relaxation": {"source": "a calculated one from the Alexandria database", "space_group": "C2/m", "cell": {"a": 14.252, "b": 3.066, "c": 10.852, "beta": 115.68}, "sites": [["Ga", "2a", 0, 0, 0], ["Ga", "4i", 0.1395, 0, 0.7584], ["Ga", "4i", 0.1686, 0, 0.5088], ["Ga", "4i", 0.4687, 0, 0.7471], ["Al", "2d", 0, 0.5, 0.5], ["Al", "4i", 0.194, 0, 0.2477], ["Al", "4i", 0.3328, 0, 0.9968]]}}, "notes_on_the_results": {"notes": ["No moments survive from a start with parallel spins."]}, "run_times": {"relaxation_and_ground_state": ["The learned potential PET-MAD, first guess at the structure, which DFT may not use (12 atoms): 15 s on 4 vCPUs (AMD EPYC).", "r²SCAN single point, 2 runs (12 atoms): 10 s (192 k-points, light settings) and 11 s (54 k-points, spin-polarised) on 4 vCPUs (AMD EPYC).", "r²SCAN single point, 2 runs (12 atoms): 9 s (192 k-points, spin-polarised, light settings) and 11 s (432 k-points) on 16 vCPUs (AMD EPYC).", "r²SCAN relaxation, 2 runs (12 atoms, 10 steps): 20 s (225 k-points) and 30 s (432 k-points) on 16 vCPUs (AMD EPYC).", "r²SCAN single point with band energies (12 atoms, 216 k-points, bands at 314 k-points): 13 s on 16 vCPUs (AMD EPYC).", "Together these used 25 vCPU-minutes."]}}